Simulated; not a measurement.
{"material": "amorphous SiO₂/largely crystalline HfO₂ with an oxide layer of 50% Hg and 50% Sn", "family": "dipole layers between amorphous silica and largely crystalline hafnia", "design": {"dopant": "Hg", "codopant": "Sn", "share": 50}, "added_cations_1e14_per_cm2": {"Hg": 3.63, "Sn": 3.63}, "method": "Learned potentials made this structure. NEP89 quenched the two films, and PET-MAD relaxed them, and then, with every mass set to 25 u, melted the middle of the stack at 5000 K, held it at 3200 K for 4.5 ps, cooled it to 1400 K in 9 ps and then to 100 K, and relaxed it. r²SCAN at 500 eV (PAW, Γ point, dipole correction) then relaxed it for up to 12 steps, towards 0.12 eV/Å. Atoms tagged 0 stayed where the potentials put them, and those tagged 2 moved as one body. The undoped stacks' and crystalline oxides' values were calculated beforehand in the DFT code, with the same PAW files. A threshold shift is the vacuum step of a blank, which is the same stack with a layer of HfO₂, less this stack's.", "check_against_measurements": "This method missed its check: for six elements, differences between mean shifts were 0.32 V off, where 0.25 was allowed and predicting no change gives 0.44. That supports a large change's direction, and not its size. The other quantities are unchecked. No measured shift was compared for Hg. No measured shift was compared for Sn.", "limits": "There is no silicon channel, gate metal or fixed charge, and the layer was put at the interface by hand. The potentials have no explicit long-range electrostatics. PET-MAD's energies favour large dipoles more than r²SCAN's do, so it probably exaggerates differences between layers. The slab's free faces can set its gap. The melt's height is fixed by an assumed volume for each oxide, which the added thickness mostly repeats.", "note": "This is one small glass. Its step scatters from glass to glass by 0.6 to 1.2 V, depending on the layer, so only the mean of many is a prediction. A state's shares are as the DFT code divides it among the atoms, and another division would give other shares.", "zero_of_the_shifts": "The blank only adds HfO₂ to HfO₂, which should shift nothing, yet its vacuum step lies 0.26 ± 0.05 V from that of the stack with no layer, for an unknown cause. So the zero of these shifts is unsure by about that much, and those from the blank were mostly more negative than the measured ones.", "threshold_shift_of_all_cells_V": {"mean": -0.387, "standard_error": 0.074, "cells": 104, "mean_from_the_stack_with_no_layer": -0.126}, "r2SCAN": {"vacuum_step_hafnia_less_silica_eV": -0.488, "slab_gap_eV": 2.264, "highest_filled_state_shares": {"O": 0.94, "Si": 0.0, "Hf": 0.06, "Sn": 0.0, "Hg": 0.0}, "lowest_empty_state_shares": {"O": 0.54, "Si": 0.03, "Hf": 0.04, "Sn": 0.16, "Hg": 0.23}, "threshold_shift_V": -1.207, "largest_force_left_eV_per_angstrom": 0.117, "dopants": {"Hg": {"effective_coordination_number": 2.02, "oxygen_bond_angstrom": 2.008, "share_of_its_oxygens_on_Si": 0.43, "share_of_its_oxygens_on_Hf": 0.43}, "Sn": {"effective_coordination_number": 5.81, "oxygen_bond_angstrom": 2.087, "share_of_its_oxygens_on_Si": 0.17, "share_of_its_oxygens_on_Hf": 0.83}}, "Si_O_Si_bridges": 43, "oxygens_on_one_Si": 10, "O_O_bonds": 0}, "structure_from_the_learned_potentials": {"cell_angstrom": [10.5, 10.5, 29.0], "elements": "O O O O O Si Si O O O O O O O Si O O Si O O O Si Si Si Si O O Si O O O Si O Si O O O O O O O Si O O O Si O Si O O Si Si O O Si O Si O O Si Si O O O Si O Si O O Si O Si O O O O Hf Hf O Hf Hf O O O O O O O O Hf O O Hf Hf O Hf O Hf Hf O O O Hf O Hf Hf O Hf O Hf O O O O Hf O Hf Hf O Hf O Hf O Hf O O O O O O O O O O O O O O O Hf Hf Hf O O O Sn Hg O O Hg Hg O O O O O Sn O O O Hg Sn O Sn", "tags": "00010000110000011110000101110100111110010010011010111110110100111001111021121221221111122221212221111121122211212212122211121112221211222121211211111111111111111111", "positions_angstrom": [[8.595, 2.858, 5.197], [7.49, 2.323, 7.508], [4.572, 2.184, 7.792], [1.903, 6.006, 12.011], [8.938, 7.068, 8.449], [7.246, 3.088, 6.099], [4.482, 1.883, 6.203], [7.182, 4.684, 6.381], [0.073, 1.304, 13.614], [4.168, 0.33, 9.679], [0.291, 10.341, 7.862], [3.583, 8.041, 5.746], [9.866, 8.601, 6.156], [5.073, 6.066, 6.31], [10.054, 2.414, 5.8], [10.068, 4.676, 11.659], [5.045, 4.484, 18.162], [4.39, 1.873, 9.366], [2.974, 2.431, 9.947], [5.875, 2.416, 5.519], [7.478, 7.368, 6.347], [3.532, 6.531, 6.35], [8.811, 2.454, 8.43], [6.154, 9.021, 11.025], [6.568, 6.095, 6.884], [8.923, 3.66, 9.482], [2.13, 8.967, 10.329], [2.035, 2.326, 11.273], [2.935, 6.519, 7.87], [3.395, 5.076, 10.032], [10.207, 0.818, 5.462], [3.209, 9.513, 6.333], [4.425, 5.333, 12.582], [0.692, 8.862, 11.116], [0.829, 9.439, 12.62], [2.52, 3.585, 12.148], [8.887, 1.118, 9.307], [2.65, 5.409, 5.536], [6.499, 6.269, 8.505], [5.791, 2.356, 10.113], [4.184, 0.282, 5.958], [2.167, 3.931, 6.077], [0.933, 5.586, 9.562], [8.343, 9.506, 7.974], [10.048, 2.59, 7.41], [7.68, 6.841, 9.497], [5.818, 2.1, 12.695], [9.527, 10.202, 8.872], [7.891, 5.824, 10.721], [0.786, 3.398, 5.374], [3.148, 5.007, 11.672], [1.343, 0.313, 13.359], [10.066, 9.632, 10.257], [4.738, 8.582, 10.269], [0.539, 5.901, 11.121], [2.064, 4.099, 7.711], [3.501, 9.37, 9.534], [0.442, 2.422, 10.85], [1.741, 9.798, 5.738], [9.576, 3.313, 10.91], [8.673, 8.107, 7.18], [3.147, 9.31, 7.936], [10.484, 7.397, 11.226], [6.128, 8.384, 12.516], [8.206, 8.005, 16.948], [3.262, 2.797, 5.672], [2.335, 5.307, 8.782], [7.272, 8.278, 10.13], [8.304, 2.423, 11.682], [6.606, 1.699, 11.382], [7.224, 6.804, 16.402], [0.245, 10.005, 6.272], [3.873, 2.708, 23.736], [8.376, 9.406, 16.173], [6.735, 2.28, 16.516], [1.432, 2.707, 23.796], [6.134, 2.748, 18.411], [2.581, 4.457, 23.371], [9.081, 7.956, 21.782], [1.175, 6.039, 18.297], [10.493, 6.206, 22.272], [9.122, 9.712, 23.732], [5.197, 5.918, 20.223], [2.288, 4.288, 18.043], [9.252, 2.805, 15.783], [4.999, 9.834, 20.099], [3.423, 9.686, 18.038], [9.121, 2.711, 23.735], [6.68, 2.709, 23.789], [2.58, 0.956, 23.37], [6.361, 0.959, 21.971], [7.92, 6.275, 19.746], [7.827, 4.458, 23.363], [6.235, 6.248, 18.599], [1.432, 9.705, 23.795], [10.494, 2.708, 22.266], [9.084, 0.965, 21.778], [8.869, 1.067, 19.683], [3.332, 0.486, 16.314], [10.196, 2.694, 20.103], [7.327, 0.554, 18.36], [9.271, 5.708, 14.687], [2.58, 7.955, 23.372], [10.272, 4.472, 18.1], [8.309, 0.973, 16.509], [5.243, 6.209, 22.262], [6.357, 4.459, 21.972], [7.828, 7.958, 23.364], [2.352, 2.651, 19.939], [5.866, 2.56, 14.658], [3.833, 0.959, 21.784], [7.583, 1.063, 14.499], [6.681, 6.209, 23.788], [3.874, 9.711, 23.742], [9.445, 7.848, 19.579], [3.832, 7.963, 21.785], [3.05, 8.308, 19.595], [7.83, 0.959, 23.362], [1.109, 0.958, 21.98], [10.496, 9.706, 22.265], [10.38, 6.066, 20.107], [8.892, 4.493, 19.596], [4.916, 2.705, 20.124], [5.243, 2.708, 22.263], [2.656, 6.177, 19.662], [9.582, 7.346, 17.542], [2.243, 6.473, 16.42], [1.107, 4.459, 21.985], [1.434, 6.206, 23.803], [3.876, 6.209, 23.739], [9.729, 9.76, 20.063], [6.682, 9.709, 23.79], [4.877, 7.697, 18.301], [2.153, 10.487, 14.72], [9.078, 4.464, 21.78], [3.83, 4.462, 21.782], [9.122, 6.208, 23.743], [2.117, 1.372, 17.607], [1.109, 7.953, 21.983], [0.976, 2.752, 18.424], [5.242, 9.709, 22.266], [3.423, 0.892, 19.649], [1.11, 7.975, 18.921], [6.359, 7.96, 21.973], [4.126, 1.971, 15.285], [8.951, 2.372, 13.848], [3.974, 5.429, 15.935], [7.66, 2.806, 19.755], [2.268, 9.937, 20.332], [5.846, 9.163, 14.33], [6.205, 5.588, 11.744], [9.788, 1.368, 17.916], [4.797, 1.201, 18.031], [5.275, 9.891, 16.115], [7.557, 3.825, 13.989], [7.437, 8.376, 18.403], [5.624, 9.637, 18.172], [5.71, 4.542, 15.364], [2.26, 1.012, 12.176], [6.647, 0.098, 11.133], [0.565, 6.099, 15.336], [7.884, 4.805, 15.806], [7.555, 4.522, 17.822], [3.647, 4.392, 19.711]]}, "structure_after_r2SCAN": {"cell_angstrom": [10.5, 10.5, 29.0], "elements": "O O O O O Si Si O O O O O O O Si O O Si O O O Si Si Si Si O O Si O O O Si O Si O O O O O O O Si O O O Si O Si O O Si Si O O Si O Si O O Si Si O O O Si O Si O O Si O Si O O O O Hf Hf O Hf Hf O O O O O O O O Hf O O Hf Hf O Hf O Hf Hf O O O Hf O Hf Hf O Hf O Hf O O O O Hf O Hf Hf O Hf O Hf O Hf O O O O O O O O O O O O O O O Hf Hf Hf O O O Sn Hg O O Hg Hg O O O O O Sn O O O Hg Sn O Sn", "tags": "00010000110000011110000101110100111110010010011010111110110100111001111021121221221111122221212221111121122211212212122211121112221211222121211211111111111111111111", "positions_angstrom": [[8.595, 2.858, 5.197], [7.49, 2.323, 7.508], [4.572, 2.184, 7.792], [1.891, 5.998, 12.004], [8.938, 7.068, 8.449], [7.246, 3.088, 6.099], [4.482, 1.883, 6.203], [7.182, 4.684, 6.381], [-0.051, 1.347, 13.42], [4.11, 0.338, 9.71], [0.291, 10.341, 7.862], [3.583, 8.041, 5.746], [9.866, 8.601, 6.156], [5.073, 6.066, 6.31], [10.054, 2.414, 5.8], [10.053, 4.67, 11.655], [4.852, 4.576, 17.965], [4.368, 1.87, 9.354], [2.952, 2.457, 9.896], [5.875, 2.416, 5.519], [7.478, 7.368, 6.347], [3.532, 6.531, 6.35], [8.811, 2.454, 8.43], [6.15, 9.014, 10.99], [6.568, 6.095, 6.884], [8.897, 3.685, 9.449], [2.119, 8.925, 10.318], [1.999, 2.336, 11.206], [2.935, 6.519, 7.87], [3.393, 5.083, 10.023], [10.207, 0.818, 5.462], [3.209, 9.513, 6.333], [4.419, 5.312, 12.551], [0.675, 8.839, 11.098], [0.78, 9.424, 12.594], [2.488, 3.578, 12.106], [8.891, 1.121, 9.305], [2.65, 5.409, 5.536], [6.499, 6.269, 8.505], [5.79, 2.348, 10.046], [4.184, 0.282, 5.958], [2.167, 3.931, 6.077], [0.929, 5.573, 9.56], [8.343, 9.506, 7.974], [10.048, 2.59, 7.41], [7.68, 6.836, 9.493], [5.711, 2.105, 12.586], [9.527, 10.202, 8.872], [7.903, 5.823, 10.715], [0.786, 3.398, 5.374], [3.136, 5.0, 11.656], [1.223, 0.351, 13.264], [10.059, 9.625, 10.247], [4.743, 8.582, 10.22], [0.528, 5.888, 11.116], [2.064, 4.099, 7.711], [3.485, 9.366, 9.532], [0.423, 2.465, 10.744], [1.741, 9.798, 5.738], [9.55, 3.329, 10.873], [8.673, 8.107, 7.18], [3.147, 9.31, 7.936], [10.464, 7.378, 11.21], [6.117, 8.358, 12.469], [8.045, 8.056, 16.756], [3.262, 2.797, 5.672], [2.335, 5.307, 8.782], [7.277, 8.276, 10.109], [8.261, 2.442, 11.623], [6.569, 1.691, 11.326], [7.031, 6.904, 16.166], [0.245, 10.005, 6.272], [3.671, 2.79, 23.544], [8.248, 9.462, 16.001], [6.608, 2.357, 16.36], [1.23, 2.79, 23.605], [5.94, 2.854, 18.23], [2.379, 4.539, 23.179], [8.879, 8.039, 21.591], [0.969, 6.117, 18.101], [10.291, 6.288, 22.081], [8.92, 9.794, 23.541], [4.994, 5.995, 20.024], [2.095, 4.374, 17.852], [9.168, 2.84, 15.646], [4.811, 9.917, 19.909], [3.26, 9.763, 17.844], [8.919, 2.794, 23.543], [6.478, 2.791, 23.598], [2.378, 1.039, 23.178], [6.159, 1.042, 21.78], [7.726, 6.35, 19.576], [7.625, 4.541, 23.172], [6.053, 6.335, 18.429], [1.23, 9.788, 23.604], [10.292, 2.791, 22.075], [8.882, 1.047, 21.587], [8.678, 1.142, 19.515], [3.193, 0.585, 16.185], [9.998, 2.772, 19.918], [7.154, 0.593, 18.193], [9.065, 5.801, 14.488], [2.378, 8.038, 23.181], [10.08, 4.539, 17.916], [8.161, 1.013, 16.366], [5.04, 6.292, 22.071], [6.155, 4.542, 21.781], [7.626, 8.04, 23.173], [2.152, 2.748, 19.765], [5.72, 2.626, 14.535], [3.631, 1.042, 21.593], [7.461, 1.099, 14.355], [6.479, 6.292, 23.596], [3.672, 9.794, 23.55], [9.26, 7.932, 19.392], [3.63, 8.045, 21.594], [2.86, 8.392, 19.411], [7.628, 1.042, 23.17], [0.907, 1.04, 21.789], [10.294, 9.789, 22.074], [10.188, 6.144, 19.907], [8.708, 4.578, 19.416], [4.719, 2.805, 19.93], [5.041, 2.791, 22.072], [2.462, 6.265, 19.456], [9.398, 7.351, 17.346], [2.043, 6.512, 16.192], [0.905, 4.542, 21.793], [1.232, 6.289, 23.611], [3.674, 6.292, 23.547], [9.535, 9.838, 19.872], [6.479, 9.792, 23.599], [4.723, 7.792, 18.107], [2.006, 10.568, 14.64], [8.876, 4.547, 21.588], [3.628, 4.545, 21.591], [8.92, 6.29, 23.552], [1.96, 1.457, 17.462], [0.907, 8.035, 21.792], [0.779, 2.83, 18.246], [5.04, 9.792, 22.075], [3.224, 0.988, 19.471], [0.919, 8.055, 18.714], [6.156, 8.042, 21.782], [3.969, 2.092, 15.155], [8.836, 2.413, 13.751], [3.781, 5.477, 15.756], [7.472, 2.892, 19.542], [2.079, 10.018, 20.131], [5.782, 9.219, 14.231], [6.224, 5.572, 11.758], [9.624, 1.418, 17.76], [4.632, 1.288, 17.865], [5.176, 10.028, 15.959], [7.424, 3.865, 13.84], [7.287, 8.429, 18.213], [5.464, 9.715, 18.004], [5.544, 4.615, 15.184], [2.177, 1.007, 12.088], [6.638, 0.09, 11.091], [0.362, 6.17, 15.128], [7.663, 4.932, 15.615], [7.364, 4.635, 17.624], [3.446, 4.481, 19.52]]}, "run_times": ["melt and quench of 2 cells with the learned potential PET-MAD, 64 runs (164 atoms): 2,399 to 5,592 s each on 4 vCPUs (AMD EPYC, Intel Xeon).", "r²SCAN relaxation, 123 runs (164 atoms): 128 to 1,615 s each on 16 vCPUs (AMD EPYC, Intel Xeon).", "HSE06 single point, 4 runs (164 atoms): 412 to 1,012 s each on 16 vCPUs (AMD EPYC, Intel Xeon)."]}